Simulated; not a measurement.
{"material": "HfS₂ on In₂Se₃-up", "family": "stacked monolayers of unlike semiconductors", "design": {"first": "In2Se3-up", "second": "HfS2"}, "what": "The band offsets of one monolayer on another. The barrier for an electron is the second sheet's conduction edge less the first's, and for a hole the first's valence edge less the second's. Where a sheet's two faces are of different elements, the one named last faces the other sheet. A polar sheet's free structure may be given either way up. No sheet's stability was tested. Structures are Cartesian, in Å.", "method": "Each free sheet is relaxed in r²SCAN+rVV10 within its structure type, after a rough relaxation in PBEsol. Its band edges against the vacuum are HSE06's, with r²SCAN's shift by spin–orbit coupling. A slightly strained common cell, relaxed in r²SCAN+rVV10, adds the dipole that joining makes. It stands for a twisted or incommensurate stack, on which the spacing and binding depend. The sheets' mixing of states and screening of each other are left out, as are excitons, and an alloy is one ordered cell. All is in VASP, without spin polarisation.", "check_against_measurements": {"summary": "No barrier for electrons was scored against a measurement in this family. Five between dichalcogenides of Mo, W or Pt were missed by 0.07 eV on average (Baranowski 2017, Li 2021, Catanzaro 2023, Zhao 2024, Zhang 2025). The one that was found for another sheet, from MoS₂ into BN, is converted from two measurements for holes that disagree (Xing 2020, Huberich 2026), and the calculation is 1.3 eV under their mean. The barrier for holes failed its check, mostly through doubtful measurements that it missed by up to 2.8 eV, as from WSe₂ into SnS₂ (Zribi 2019). It was 0.4 to 0.5 eV too small into BN from three dichalcogenides (Ulstrup 2019, Sushko 2020, Magorrian 2022), and 0.4 too large from MoSe₂ into PbI₂ (Xiao 2020). From WS₂ into GaS it is 0.97 eV, against 0.58 for stoichiometric GaS and 0.92 for a sulphur-poor film (Lu 2021). The least change below is a guess from those misses. No binding energy was checked.", "properties": {"barrier for electrons": {"bar": "unchecked", "least_change_taken_as_resolved": "0.6 eV"}}, "failed": {"barrier for holes": "an error in a change of 1.12 eV, against a bar of 0.35 and 1.07 for predicting no change, mostly through three doubtful measurements among nine"}}, "caution": "Some of these results are doubtful; see the notes after them.", "first": {"name": "In2Se3-up", "formula": "In2Se3", "structure_type": "the polar α form, whose octahedral In is nearer the other sheet for up, and whose tetrahedral In for down", "edges_against_the_facing_vacuum_eV": {"r2SCAN": {"valence": -6.705, "conduction": -5.499}, "HSE06": {"valence": -6.989, "conduction": -5.432}, "HSE06_with_spin_orbit_shift": {"valence": -6.934, "conduction": -5.43}}, "edges_in_this_cell's_zone": ["Γ", "Γ"], "gap_eV": 1.504, "least_direct_gap_eV": 1.504, "vacuum_rise_from_far_to_facing_side_eV": 1.433, "before_relaxing": {"symbols": ["Se", "In", "Se", "In", "Se"], "cell": [[4.0348, 0.0, 0.0], [-2.0174, 3.494239, 0.0], [0.0, 0.0, 20.217328]], "positions": [[0.0, 0.0, 7.0], [0.0, 2.329493, 8.199109], [0.0, 2.329493, 10.819109], [2.0174, 1.164746, 12.018218], [0.0, 0.0, 13.217328]]}, "relaxed": {"symbols": ["Se", "In", "Se", "In", "Se"], "cell": [[4.032916, 0.0, 0.0], [-2.016458, 3.492607, 0.0], [0.0, 0.0, 20.744168]], "positions": [[0.0, 0.0, 7.0], [-0.0, 2.328405, 8.237844], [-0.0, 2.328405, 10.748834], [2.016458, 1.164202, 12.42927], [0.0, 0.0, 13.744168]]}}, "second": {"name": "HfS2", "formula": "HfS2", "structure_type": "octahedra, like CdI₂", "edges_against_the_facing_vacuum_eV": {"r2SCAN": {"valence": -6.692, "conduction": -5.065}, "HSE06": {"valence": -6.999, "conduction": -4.911}, "HSE06_with_spin_orbit_shift": {"valence": -6.925, "conduction": -4.918}}, "edges_in_this_cell's_zone": ["Γ", "M"], "gap_eV": 2.007, "least_direct_gap_eV": 2.883, "vacuum_rise_from_far_to_facing_side_eV": 0.0, "before_relaxing": {"symbols": ["S", "Hf", "S"], "cell": [[3.6465, 0.0, 0.0], [-1.82325, 3.157962, 0.0], [0.0, 0.0, 16.877623]], "positions": [[-0.0, 2.105308, 7.0], [0.0, 0.0, 8.438812], [1.82325, 1.052654, 9.877623]]}, "relaxed": {"symbols": ["S", "Hf", "S"], "cell": [[3.628752, 0.0, 0.0], [-1.814376, 3.142591, 0.0], [0.0, 0.0, 16.875097]], "positions": [[-0.0, 2.095061, 7.0], [-0.0, 0.0, 8.437548], [1.814376, 1.04753, 9.875097]]}}, "alignment": "type II, with electrons in In₂Se₃-up and holes in HfS₂, 1.47 eV apart", "barriers_from_first_into_second_eV": {"electron": 0.54, "hole": -0.037}, "stack": {"principal_strains": [[0.0197, 0.0197], [-0.0186, -0.0186]], "spacing_A": 3.358, "rigid_binding_meV_per_A2": 13.42, "rise_of_second_sheet_by_the_dipole_eV": 0.028, "before_relaxing": {"symbols": ["Se", "In", "Se", "In", "Se", "Se", "In", "Se", "In", "Se", "Se", "In", "Se", "In", "Se", "S", "Hf", "S", "S", "Hf", "S", "S", "Hf", "S", "S", "Hf", "S"], "cell": [[7.12266, 0.0, 0.0], [3.56133, 6.168405, 0.0], [0.0, 0.0, 26.958265]], "positions": [[0.0, 0.0, 7.0], [2.37422, 0.0, 8.237844], [2.37422, 0.0, 10.748834], [4.74844, 4.11227, 12.42927], [0.0, 0.0, 13.744168], [3.56133, 2.056135, 7.0], [5.93555, 2.056135, 8.237844], [5.93555, 2.056135, 10.748834], [4.74844, 0.0, 12.42927], [3.56133, 2.056135, 13.744168], [7.12266, 4.11227, 7.0], [2.374221, 4.11227, 8.237844], [2.374221, 4.11227, 10.748834], [1.18711, 2.056135, 12.42927], [7.12266, 4.11227, 13.744168], [3.87133, 2.226135, 19.958265], [2.090665, 3.254203, 18.520717], [2.090665, 1.198068, 17.083168], [7.43266, 2.226135, 19.958265], [5.651995, 3.254203, 18.520717], [5.651995, 1.198068, 17.083168], [5.651996, 5.310338, 19.958265], [0.31, 0.17, 18.520717], [3.87133, 4.28227, 17.083168], [9.213325, 5.310338, 19.958265], [3.87133, 0.17, 18.520717], [7.43266, 4.28227, 17.083168]]}, "relaxed": {"symbols": ["Se", "In", "Se", "In", "Se", "Se", "In", "Se", "In", "Se", "Se", "In", "Se", "In", "Se", "S", "Hf", "S", "S", "Hf", "S", "S", "Hf", "S", "S", "Hf", "S"], "cell": [[7.12266, 0.0, 0.0], [3.56133, 6.168405, 0.0], [0.0, 0.0, 26.965863]], "positions": [[-0.000518, -0.000736, 7.000965], [2.374486, 0.001092, 8.198256], [2.375126, 0.000588, 10.719604], [4.740675, 4.113829, 12.3844], [0.00028, 6e-05, 13.678368], [3.560564, 2.056422, 7.0], [5.934052, 2.055977, 8.197835], [5.934159, 2.056565, 10.718245], [4.752152, 0.004824, 12.385739], [3.564029, 2.058296, 13.678924], [7.122031, 4.112386, 7.001622], [2.373539, 4.111048, 8.198599], [2.372471, 4.111339, 10.720133], [1.189146, 2.049452, 12.385627], [7.117664, 4.11001, 13.651978], [3.873952, 2.226112, 19.965863], [2.093168, 3.252911, 18.494221], [2.088959, 1.197449, 17.022389], [7.433735, 2.222205, 19.959878], [5.651271, 3.253896, 18.493551], [5.649947, 1.200139, 17.020751], [5.650419, 5.311043, 19.960016], [0.309194, 0.169656, 18.492067], [3.872412, 4.280397, 17.020801], [9.218161, 5.31154, 19.96132], [3.8716, 0.172823, 18.494345], [7.437231, 4.284728, 17.047746]]}}, "notes_on_the_results": {"known_limit": "In In₂Se₃'s name, up and down say only which of its faces meets the other sheet: the one nearer its octahedral In for up, and the one nearer its tetrahedral In for down. So one word means opposite directions of polarisation in the first sheet and in the second, and a stack of one of each has both sheets polarised the same way.", "warnings": ["One barrier is too near zero for this method to settle the type of alignment."]}, "run_times": ["r²SCAN+rVV10 relaxation of a free sheet in VASP, on 8×8 k-points (5 atoms): 721 s on 16 vCPUs (AMD EPYC).", "r²SCAN and HSE06 bands of a free sheet in VASP, on 12×12 k-points (5 atoms): 525 s on 16 vCPUs (Intel Xeon).", "r²SCAN bands of a free sheet with spin–orbit coupling in VASP, on 24×24 k-points (5 atoms): 746 s on 16 vCPUs (AMD EPYC).", "r²SCAN+rVV10 relaxation of a free sheet in VASP, on 9×9 k-points (3 atoms): 265 s on 16 vCPUs (Intel Xeon).", "r²SCAN and HSE06 bands of a free sheet in VASP, on 18×18 k-points (3 atoms): 206 s on 16 vCPUs (Intel Xeon).", "r²SCAN bands of a free sheet with spin–orbit coupling in VASP, on 36×36 k-points (3 atoms): 525 s on 16 vCPUs (AMD EPYC).", "r²SCAN+rVV10 search for the stack's spacing in VASP, on 3×3 k-points (27 atoms): 1,368 s on 16 vCPUs (Intel Xeon).", "r²SCAN+rVV10 relaxation of the stack in VASP, on 3×3 k-points (27 atoms): 1,201 s on 16 vCPUs (AMD EPYC).", "r²SCAN+rVV10 energy and dipole of the stack in VASP, on 3×3 k-points (27 atoms): 389 s on 16 vCPUs (AMD EPYC).", "r²SCAN+rVV10 energy and dipole of the stack's lower sheet in VASP, on 3×3 k-points (15 atoms): 202 s on 16 vCPUs (Intel Xeon).", "r²SCAN+rVV10 energy and dipole of the stack's upper sheet in VASP, on 3×3 k-points (12 atoms): 1,227 s on 16 vCPUs (AMD EPYC)."]}